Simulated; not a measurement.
{"formula": "Ce3Pd3Bi4", "space_group": "Cc", "property": "relaxed structure and ground state", "method": {"name": "B3LYP", "program": "The DFT code and perhaps", "in_general": "The crystal is relaxed with density functional theory in a plane-wave PAW code, using B3LYP, a hybrid functional that was fitted to molecules, with a fifth of exact exchange, with spin. DFT starts from a learned potential's guess (PET-MAD or PET-OMat) where that lies near the starting structure, and from the starting structure too where the guess goes far. A few collinear magnetic orders are tried wherever a moment survives, and the relaxation keeps the starting symmetry unless such an order lowers it. All this is at 0 K, for perfectly ordered crystals, without zero-point energy, spin–orbit coupling, a Hubbard U or long-range dispersion forces. Here r²SCAN relaxes each crystal first and searches its magnetic orders. B3LYP then relaxes it again on a coarser k-mesh, and its energy is corrected to the usual mesh by the change that r²SCAN shows between the two. In HSE06, where we tested it, that leaves an error of about 2 meV per atom in an insulator, and up to 20 in a metal. Where both functionals give a crystal no moments and a gap of over 0.15 eV, and r²SCAN shows that the coarser mesh displaces its structure, that is corrected in the same way.", "caveats": ["Elemental Ce has several states of the f electrons in B3LYP, and we haven't checked that the lowest is found. So a formation energy is less sure than usual."]}, "notes": ["Ce's 4f electrons are in the valence. Functionals often place such levels poorly, and we haven't tested B3LYP on them.", "B3LYP began from r²SCAN's result, and ran on a coarser k-mesh. Its energy is corrected to the usual mesh by the change that r²SCAN shows between the two, which in a metal leaves it uncertain by 5 to 20 meV per atom.", "Elemental Ce has several states of the f electrons in B3LYP, and we haven't checked that the lowest is found. So a formation energy is less sure than usual."], "caution": "Some of these results are doubtful; see the notes after them.", "structure": {"cell": {"a": 10.339, "b": 14.703, "c": 8.79, "beta": 124.28}, "sites": [["Ce", "4a", 0, 0.0651, 0], ["Ce", "4a", 0.0847, 0.3737, 0.888], ["Ce", "4a", 0.3865, 0.193, 0.7559], ["Pd", "4a", 0.0761, 0.122, 0.3888], ["Pd", "4a", 0.1284, 0.4373, 0.2522], ["Pd", "4a", 0.2657, 0.1835, 0.0122], ["Bi", "4a", 0.2391, 0.2497, 0.2995], ["Bi", "4a", 0.2441, 0.4169, 0.636], ["Bi", "4a", 0.3224, 0.0013, 0.4835], ["Bi", "4a", 0.4932, 0.3309, 0.1396]], "relaxed_in": "B3LYP", "starting_structure": "a calculated one from the Materials Project", "before_relaxation": {"space_group": "I-43d", "cell": {"a": 10.017}, "sites": [["Ce", "12a", 0.375, 0, 0.25], ["Pd", "12b", 0.875, 0, 0.25], ["Bi", "16c", 0.0849, 0.0849, 0.0849]]}}, "values": {"volume_Å3_per_atom": 27.6, "density_g_per_cm3": 9.48, "formation_energy_eV_per_atom": -0.991, "band_gap_eV": 0.0, "magnetic_order": "ferrimagnetic", "net_spin_moment_μB_per_formula_unit": 0.63, "largest_atomic_spin_moment_μB": 1.03}, "notes_on_the_results": {"notes": ["Relaxed Ce₃Pd₃Bi₄: space group Cc, which is within 0.1 Å of space group R3c, 20 atoms in the primitive cell, 27.60 Å³ per atom, 9.48 g/cm³", "The crystal began in space group I-43d with 20 atoms in the primitive cell, and lost some of that symmetry.", "Neighbours: Ce1, Ce2 and Ce3 have 4 Pd at 3.11 to 3.20 Å and 8 Bi at 3.47 to 3.75 Å. Pd1, Pd2 and Pd3 have 4 Bi at 2.82 to 2.92 Å and 4 Ce at 3.11 to 3.20 Å. Bi1, Bi2 and Bi4 have 3 Pd at 2.86 to 2.92 Å and 6 Ce at 3.47 to 3.68 Å. Bi3 has 3 Pd (2 at 2.82 and 1 at 2.83 Å) and 6 Ce at 3.51 to 3.75 Å. The shortest Bi–Bi distance is 3.80 Å.", "Formation energy: −0.991 eV per atom, from double hcp Ce (space group P6_3/mmc, ferromagnetic in the lowest state that our search found in B3LYP; B3LYP puts this form 18 meV per atom lower than fcc Ce), fcc Pd (space group Fm-3m, ferromagnetic in the lowest state that our search found in B3LYP, unlike the real metal) and rhombohedral Bi (space group R-3m).", "Magnetism: undecided, since the lowest states are too close to rank with confidence. One has opposed spins and no net moment, and the results here are for another, which is ferrimagnetic, with a net moment of 0.63 μB per formula unit (μ₀M = 0.026 T). That doubt is from r²SCAN's search. Spins are opposed in all of the Ce1–Ce3 pairs at 4.70 Å and in none of the Ce1–Ce2 pairs at 4.71 Å. The moments within atomic spheres, whose radii are about 0.4 of each atom's shortest bond and so grow with it, are Ce2 0.98, Ce1 0.98, Ce3 −1.03 μB. This order is the lowest that a search in r²SCAN found from nine collinear starts.", "A second start, with a U on the open shells, didn't converge in at least one of the states that were compared. So a lower state may have been missed, which can lie 0.2 eV per atom below this one.", "r²SCAN had relaxed the crystal to 25.80 Å³ per atom.", "Band gap (B3LYP): none, so it is a metal. The run keeps the crystal's symmetry, so it would miss a gap that needs orbitals or charges to order."], "on_the_method": {"caveats": ["Its ground state is ferrimagnetic by opposed spins, unequal in size or number, on sites that are all alike in the starting structure."]}}, "run_times": {"this_calculation": ["r²SCAN single point, 4 runs (20 atoms): from 68 s (4×4×4 k-mesh, light settings) to 5.6 min (2×2×2 k-mesh, spin-polarised) on 4 vCPUs, summing to 12 min.", "r²SCAN single point, 11 runs (spin-polarised): from 1.9 min (20 atoms, 4×4×4 k-mesh, light settings) to 53 min (20 atoms, 180 k-points) on 16 vCPUs, summing to 2.0 h.", "r²SCAN single point, 3 runs (spin-polarised): from 20 min (20 atoms, 6×6×6 k-mesh) to 2.4 h (40 atoms, 108 k-points) on 32 vCPUs, summing to 3.2 h.", "r²SCAN relaxation, 2 runs (20 atoms, spin-polarised): 3.8 min (5×5×5 k-mesh, 6 steps) and 41 min (6×6×6 k-mesh, 2 steps) on 16 vCPUs.", "r²SCAN relaxation, 3 runs (spin-polarised): from 27 min (20 atoms, 5×5×5 k-mesh, 5 steps) to 6.6 h (40 atoms, 48 k-points, 5 steps) on 32 vCPUs, summing to 7.5 h.", "r²SCAN relaxation, with its SCF unconverged, 3 runs (spin-polarised): from 10 min (20 atoms, 5×5×5 k-mesh) to 42 min (40 atoms, 48 k-points) on 16 vCPUs (AMD EPYC), summing to 72 min.", "r²SCAN single point, with its SCF unconverged (20 atoms, 6×6×6 k-mesh, spin-polarised): 22 min on 16 vCPUs (AMD EPYC).", "r²SCAN single point, with its SCF unconverged (40 atoms, 108 k-points, spin-polarised): 4.0 h on 32 vCPUs (Intel Xeon).", "r²SCAN single point, out of memory (40 atoms, 108 k-points, spin-polarised): 4 s on 32 vCPUs (Intel Xeon).", "B3LYP single point, with its SCF unconverged, 3 runs (20 atoms, 2×2×2 k-mesh, spin-polarised): 2.3 to 25 min each on 16 vCPUs, summing to 34 min.", "B3LYP single point, 3 runs (20 atoms, 2×2×2 k-mesh, spin-polarised): 9.3 min to 2.5 h each on 16 vCPUs (AMD EPYC), summing to 3.1 h.", "PBEsol+U single point, with its SCF unconverged, 2 runs (20 atoms, 4 k-points, spin-polarised): 12 min each on 4 vCPUs (AMD EPYC).", "PBEsol+U single point, 8 runs (20 atoms, spin-polarised): from 45 s (2×2×2 k-mesh) to 12 min (4 k-points) on 4 vCPUs (AMD EPYC), summing to 47 min.", "PBEsol+U search for the lowest filling of the orbitals, 2 runs (20 atoms, spin-polarised, light settings): 1.8 min (4 k-points) and 2.5 min (2×2×2 k-mesh) on 4 vCPUs (AMD EPYC).", "B3LYP relaxation (20 atoms, 2×2×2 k-mesh, spin-polarised, 11 steps): 7.9 h on 16 vCPUs (AMD EPYC).", "B3LYP relaxation, with its SCF unconverged (20 atoms, 2×2×2 k-mesh, spin-polarised): 3.0 min on 16 vCPUs (AMD EPYC).", "B3LYP relaxation, unfinished (20 atoms, 2×2×2 k-mesh, spin-polarised): 5.0 h on 16 vCPUs (Intel Xeon).", "Together these used 813 vCPU-hours."]}}